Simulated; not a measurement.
{"formula": "Y6IrZn5", "space_group": "Cmmm", "property": "relaxed structure and formation energy", "method": {"name": "r²SCAN", "program": "dft", "known_error": "On alloys and other crystals with few anions or none in our tests, it missed measured formation enthalpies by 0.05 eV per atom and volumes by 1.5% on average. Its competing phases and elements may have used any of our builds. Put on one zero, their energies agreed within 0.13 meV per atom in nine of ten, but about one magnetic run in fifty ended in another state."}, "notes": ["A learned potential took the relaxation's first steps, and DFT finished it. No distortion of lower symmetry was looked for, except any that an order of spins or orbitals brings, so the crystal may be unstable against one.", "The values with spin–orbit coupling rest on a further run, with no atom moved. All the others leave it out.", "The hull is built from a list of measured and predicted phases of these elements, in the same method. Most of those were relaxed by a learned potential and then loosely by DFT, which in a few left the potential's cell as it was.", "In our tests the cohesive energies of 22 transition metals missed by 0.4 eV per atom on average, and a compound carries its elements' errors in proportion.", "The states at the Fermi level are averaged over about 0.1 eV.", "A label such as Y1 counts that element's sites, in the structure's order.", "The formation energy is relative to hcp Y (ferromagnetic in r²SCAN, unlike the real metal; the moments lower that metal by about 40 meV per Y atom), fcc Ir and hcp Zn.", "Our list of phases has no other structure of this formula, so none was compared."], "structure": {"cell": {"a": 4.984, "b": 14.945, "c": 7.101}, "sites": [["Y", "4k", 0, 0, 0.24], ["Y", "8n", 0, 0.3386, 0.2451], ["Ir", "2b", 0.5, 0, 0], ["Zn", "2c", 0.5, 0, 0.5], ["Zn", "4i", 0, 0.1739, 0], ["Zn", "4j", 0, 0.1683, 0.5]], "relaxed_in": "r²SCAN", "before_relaxation": {"source": "a calculated one from the Alexandria database", "space_group": "Cmmm", "cell": {"a": 5.015, "b": 15.041, "c": 7.123}, "sites": [["Y", "4k", 0, 0, 0.24], ["Y", "8n", 0, 0.3387, 0.2454], ["Ir", "2b", 0.5, 0, 0], ["Zn", "2c", 0.5, 0, 0.5], ["Zn", "4i", 0, 0.1749, 0], ["Zn", "4j", 0, 0.1685, 0.5]]}}, "values": {"formation_energy_eV_per_atom": -0.5, "energy_above_hull_meV_per_atom": 0, "cohesive_energy_eV_per_atom": 3.77, "band_gap_eV": 0.0, "states_at_fermi_level_per_eV_per_atom": 0.61, "unenhanced_sommerfeld_coefficient_mJ_per_K2_per_mol_of_atoms": 1.44, "density_g_per_cm3": 6.61, "volume_Å3_per_atom": 22.04, "magnetic_order": "none", "formation_energy_with_spin_orbit_eV_per_atom": -0.498, "band_gap_with_spin_orbit_eV": 0.0, "states_at_fermi_level_with_spin_orbit_per_eV_per_atom": 0.61, "dimensions_of_bonding": 3, "is_polar": false, "nearest_neighbours_Å": {"Y–Ir": 2.97, "Y–Zn": 3.01}, "neighbours": {"Y1": "2 Ir at 3.02 Å, 6 Zn (2 at 3.10, 2 at 3.11 and 2 at 3.12 Å) and 6 Y (1 at 3.41, 4 at 3.47 and 1 at 3.69 Å)", "Y2": "1 Ir at 2.97 Å, 7 Zn at 3.01 to 3.12 Å and 6 Y at 3.47 to 3.64 Å", "Ir": "8 Y (4 at 2.97 and 4 at 3.02 Å) [cube]", "Zn1": "8 Y (4 at 3.02 and 4 at 3.10 Å)", "Zn2": "8 Y (2 at 3.01, 4 at 3.05 and 2 at 3.11 Å)", "Zn3": "8 Y (4 at 3.08 and 4 at 3.12 Å)"}, "shortest_distances_of_other_pairs_Å": {"Zn–Zn": 3.37, "Ir–Zn": 3.55}, "lowest_mixture_of_other_formulas": [{"formula": "YZn", "space_group": "Pm-3m", "share_of_atoms": 0.389, "formation_energy_eV_per_atom": -0.385, "structure_is_from": "the Materials Project"}, {"formula": "YZn2", "space_group": "Imma", "share_of_atoms": 0.333, "formation_energy_eV_per_atom": -0.453, "structure_is_by_analogy": true}, {"formula": "Y7Ir3", "space_group": "Pnma", "share_of_atoms": 0.278, "formation_energy_eV_per_atom": -0.713, "structure_is_by_analogy": true}], "energy_above_that_mixture_meV_per_atom": -1}, "notes_on_the_results": {"notes": ["The relaxed crystal is itself among the listed phases, one from Alexandria.", "No lower state came from starting with parallel or opposed spins."]}, "run_times": {"relaxation_and_ground_state": ["The learned potential PET-MAD, first guess at the structure, which DFT may not use (12 atoms): 16 s on 4 vCPUs (AMD EPYC).", "r²SCAN single point, 10 runs (12 atoms): from 12 s (160 k-points, light settings) to 33 s (144 k-points, spin-polarised, light settings) on 4 vCPUs (AMD EPYC), summing to 3.7 min.", "r²SCAN single point, 2 runs (24 atoms, spin-polarised, light settings): 18 s (72 k-points) and 18 s (80 k-points) on 16 vCPUs (AMD EPYC).", "r²SCAN relaxation, 2 runs (12 atoms, 4 steps): 11 s (144 k-points) and 15 s (320 k-points) on 16 vCPUs (AMD EPYC).", "r²SCAN single point with band energies (12 atoms, 162 k-points, bands at 190 k-points): 12 s on 16 vCPUs (AMD EPYC).", "r²SCAN single point with density of states (12 atoms, 72 k-points, 576-point k-mesh for the density of states): 10 s on 16 vCPUs (AMD EPYC).", "r²SCAN+SOC single point with density of states (12 atoms, 72 k-points, 576-point k-mesh for the density of states): 26 s on 16 vCPUs (AMD EPYC).", "Together these used 45 vCPU-minutes."]}}